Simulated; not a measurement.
{"formula": "Lu2FeS4", "space_group": "Fd-3m", "property": "electronic permittivity and Born charges", "method": {"name": "HSE06 perturbation theory, with the ions held, on the structure from r²SCAN, in its magnetic order and averaged over that order's domains", "program": "dft", "known_error": "In our tests of HSE06 on 15 magnetic insulators, beside four in which it gave no value or didn't finish, the electronic permittivity was typically 6% from the measured one, and no crystal's mean error was much over 10%, except in two compounds of Eu, whose values were 20 and 51% too high."}, "notes": ["The indices and the reflectance, at normal incidence, hold well below the gap and above the vibrations, and the polarisability is by Clausius and Mossotti's relation.", "Tensors have x along a and y in the plane of a and b, and a Born tensor is that of the atom at its site's listed position, with a row for each direction of the field.", "The structure's stability wasn't tested in HSE06.", "The remaining notes are on the crystal's structure and ground state.", "r²SCAN can choose the wrong magnetic order, or give one to a crystal that really has none."], "caution": "Some of these results are doubtful; see the notes after them.", "values": {"electronic_permittivity": 5.79, "refractive_index": 2.41, "principal_refractive_indices": [2.407, 2.407, 2.407], "birefringence": 0.0, "reflectance_below_the_gap": 0.17, "electronic_polarisability_Å3_per_formula_unit": 23.1, "electronic_permittivity_tensor": [[5.79, 0, 0], [0, 5.79, 0], [0, 0, 5.79]], "born_charges_e": [{"site": "Lu", "mean": 3.67, "tensor": [[3.67, 0.21, 0.21], [0.21, 3.67, 0.21], [0.21, 0.21, 3.67]]}, {"site": "Fe", "mean": 2.57}, {"site": "S", "mean": -2.48, "tensor": [[-2.48, -0.27, -0.27], [-0.27, -2.48, -0.27], [-0.27, -0.27, -2.48]]}]}, "structure": {"origin_choice": 2, "cell": {"a": 10.797}, "sites": [["Lu", "16c", 0, 0, 0], ["Fe", "8b", 0.375, 0.375, 0.375], ["S", "32e", 0.2474, 0.2474, 0.2474]], "relaxed_in": "r²SCAN", "starting_structure": "a measured one from the Crystallography Open Database"}, "ground_state": {"method": "r²SCAN", "program": "dft", "energy_above_hull_meV_per_atom": 49, "magnetic_order": "antiferromagnetic"}, "notes_on_the_results": {"notes": ["Where the gap without exact exchange is narrow or closed, as it is here, HSE06's electronic permittivity can be far off.", "The remaining notes are on the crystal's structure and ground state.", "In its magnetic order, a distortion strains the crystal by up to 0.6% and shifts atoms by up to 0.02 Å, which is averaged out in the structure that is given.", "Without a U, the gap in r²SCAN of a compound with moments on an open d shell can be several times too narrow."]}, "run_times": {"this_property": ["HSE06 single point (28 atoms, 18 k-points, spin-polarised): 1.9 min on 16 vCPUs (Intel Xeon).", "HSE06 DFPT permittivity and Born charges with their ground state (28 atoms, 18 k-points, further k-points of its own for the field's response, spin-polarised): 33 min on 32 vCPUs (Intel Xeon).", "Together these used 18 vCPU-hours."]}}